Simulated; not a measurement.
{"formula": "Sr4SBr6", "space_group": "P4_2/nmc", "property": "electric field gradients and quadrupole couplings", "method": {"name": "r²SCAN+rVV10", "program": "dft", "known_error": "In our tests on 74 crystals, 83 quadrupole couplings of various elements lay typically 10% from the measured ones, and within 25% four times in five, though small ones can be far off."}, "notes": ["The gradients are for atoms at rest. Vzz is the tensor's principal value of largest size. A coupling is the size of eQVzz/h, for the isotope's tabulated quadrupole moment Q (Stone, IAEA, INDC(NDS)-0833, 2021). A site's number counts its element's sites in the structure's order.", "The remaining notes are on the crystal's structure and ground state.", "The gap of a halide in r²SCAN+rVV10 is typically 25 to 35% too narrow, by our tests."], "caution": "Some of these results are doubtful; see the notes after them.", "values": {"sites": {"Sr": {"Vzz_1e21_V_per_m2": -6.41, "asymmetry": 0.05, "isotope": "87Sr", "quadrupole_coupling_size_MHz": 47.2, "highest_NQR_line_MHz": 7.87}, "S": {"Vzz_1e21_V_per_m2": 0.68, "asymmetry": 0.0, "isotope": "33S", "quadrupole_coupling_size_MHz": 1.13, "highest_NQR_line_MHz": 0.567}, "Br1": {"Vzz_1e21_V_per_m2": 4.04, "asymmetry": 0.88, "Vzz_axis": "at right angles to c", "isotope": "79Br", "quadrupole_coupling_size_MHz": 30.2, "highest_NQR_line_MHz": 16.9}, "Br2": {"Vzz_1e21_V_per_m2": -4.37, "asymmetry": 0.3, "Vzz_axis": "at 72° to its shortest bond (to Sr)", "isotope": "79Br", "quadrupole_coupling_size_MHz": 32.6, "highest_NQR_line_MHz": 16.6}}}, "structure": {"origin_choice": 2, "cell": {"a": 10.076, "c": 7.298}, "sites": [["Sr", "8g", 0.25, 0.0023, 0.0694], ["S", "2a", 0.75, 0.25, 0.75], ["Br", "4d", 0.25, 0.25, 0.3302], ["Br", "8f", 0.5414, 0.4586, 0.25]], "relaxed_in": "r²SCAN+rVV10", "starting_structure": "a calculated one from the Alexandria database"}, "ground_state": {"method": "r²SCAN+rVV10", "program": "dft", "energy_above_hull_meV_per_atom": 45, "magnetic_order": "none"}, "notes_on_the_results": {"notes": ["By Löwdin's projections, Br1's p orbital along the axis of Vzz holds 1.80 electrons, and the two across it 1.81 each on average; Br2's p orbital along the axis of Vzz holds 1.84 electrons, and the two across it 1.81 each on average. These counts move charge from anions to cations, so they compare only between sites with like neighbours, and to about 0.03 electron. In our tests an imbalance of under 0.2 electron followed the gradient poorly.", "Where the asymmetry is near 1, Vzz's sign and axis say little."]}, "run_times": {"this_property": ["r²SCAN+rVV10 single point with electric field gradients (22 atoms, 54 k-points): 7 s on 16 vCPUs (AMD EPYC).", "r²SCAN+rVV10 single point (22 atoms, 54 k-points): 11 s on 16 vCPUs (AMD EPYC).", "Together these used 4.8 vCPU-minutes."]}}